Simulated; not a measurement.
{"formula": "NbPd5P", "space_group": "P4/mmm", "property": "relaxed structure and formation energy", "method": {"name": "r²SCAN", "program": "dft", "known_error": "On alloys and other crystals with few anions or none in our tests, it missed measured formation enthalpies by 0.05 eV per atom and volumes by 1.5% on average. Its competing phases and elements may have used any of our builds. Put on one zero, their energies agreed within 0.13 meV per atom in nine of ten, but about one magnetic run in fifty ended in another state."}, "notes": ["A learned potential took the relaxation's first steps, and DFT finished it. No distortion of lower symmetry was looked for, except any that an order of spins or orbitals brings, so the crystal may be unstable against one.", "The hull is built from a list of measured and predicted phases of these elements, in the same method. Most of those were relaxed by a learned potential and then loosely by DFT, which in a few left the potential's cell as it was.", "In our tests the cohesive energies of 22 transition metals missed by 0.4 eV per atom on average, and a compound carries its elements' errors in proportion.", "The states at the Fermi level are averaged over about 0.1 eV.", "A label such as Pd1 counts that element's sites, in the structure's order.", "The formation energy is relative to bcc Nb, fcc Pd (ferromagnetic in r²SCAN, unlike the real metal; the moments lower that metal by about 10 meV per Pd atom) and black P (measured enthalpies usually start from red P or else from white P, which lies higher).", "Our list of phases has no other structure of this formula, so none was compared."], "caution": "Some of these results are doubtful; see the notes after them.", "values": {"formation_energy_eV_per_atom": -0.43, "energy_above_hull_meV_per_atom": 75, "cohesive_energy_eV_per_atom": 4.76, "band_gap_eV": 0.0, "states_at_fermi_level_per_eV_per_atom": 0.68, "unenhanced_sommerfeld_coefficient_mJ_per_K2_per_mol_of_atoms": 1.61, "density_g_per_cm3": 10.18, "volume_Å3_per_atom": 15.29, "magnetic_order": "ferromagnetic", "kind_of_order_is_decided_in_this_method": false, "net_moment_μB_per_formula_unit": 0.3, "dimensions_of_bonding": 3, "is_polar": false, "nearest_neighbours_Å": {"Pd–P": 2.45, "Nb–Pd": 2.79}, "neighbours": {"Nb": "12 Pd (4 at 2.79 and 8 at 2.80 Å) [cuboctahedron]", "Pd1": "4 Nb at 2.79 Å and 8 Pd at 2.80 Å [cuboctahedron]", "Pd2": "2 P at 2.45 Å (108° apart), 7 Pd (4 at 2.79, 2 at 2.80 and 1 at 2.89 Å) and 2 Nb at 2.80 Å", "P": "8 Pd at 2.45 Å [PPd₈ cube]"}, "shortest_distances_of_other_pairs_Å": {"Nb–Nb": 3.95}, "lowest_mixture_of_other_formulas": [{"formula": "Pd3P", "space_group": "Pnma", "share_of_atoms": 0.476, "formation_energy_eV_per_atom": -0.509, "structure_is_from": "the Materials Project"}, {"formula": "NbPd3", "space_group": "Pmmn", "share_of_atoms": 0.476, "formation_energy_eV_per_atom": -0.442, "structure_is_from": "the Materials Project"}, {"formula": "NbP", "space_group": "I4_1md", "share_of_atoms": 0.048, "formation_energy_eV_per_atom": -1.107, "structure_is_from": "the Materials Project"}], "energy_above_that_mixture_meV_per_atom": 75}, "structure": {"cell": {"a": 3.951, "c": 6.854}, "sites": [["Nb", "1a", 0, 0, 0], ["Pd", "1c", 0.5, 0.5, 0], ["Pd", "4i", 0, 0.5, 0.2892], ["P", "1d", 0.5, 0.5, 0.5]], "relaxed_in": "r²SCAN", "before_relaxation": {"source": "a calculated one from the Alexandria database", "space_group": "P4/mmm", "cell": {"a": 3.981, "c": 6.917}, "sites": [["Nb", "1a", 0, 0, 0], ["Pd", "1c", 0.5, 0.5, 0], ["Pd", "4i", 0, 0.5, 0.2902], ["P", "1d", 0.5, 0.5, 0.5]]}}, "notes_on_the_results": {"notes": ["The magnetic order is undecided, since the lowest states are too close to rank with confidence. DFT often gives a metal weak moments that the real one lacks, so this one's may not be real."]}, "run_times": {"relaxation_and_ground_state": ["The learned potential PET-MAD, first guess at the structure, which DFT may not use (7 atoms): 16 s on 4 vCPUs (AMD EPYC).", "r²SCAN single point, 15 runs: from 6 s (7 atoms, 294 k-points, light settings) to 60 s (14 atoms, 196 k-points, spin-polarised, light settings) on 4 vCPUs, summing to 4.1 min.", "r²SCAN single point, 2 runs (spin-polarised): 15 s (14 atoms, 400 k-points) and 18 s (28 atoms, 98 k-points, light settings) on 16 vCPUs (AMD EPYC).", "r²SCAN relaxation (7 atoms, 384 k-points, 6 steps): 15 s on 4 vCPUs (AMD EPYC).", "r²SCAN single point (14 atoms, 192 k-points, spin-polarised, light settings): 22 s on 16 vCPUs (AMD EPYC).", "r²SCAN single point with band energies (7 atoms, 810 k-points, bands at 205 k-points, spin-polarised): 14 s on 16 vCPUs (AMD EPYC).", "Together these used 37 vCPU-minutes."]}}